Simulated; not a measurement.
{"material": "amorphous Sb₂₇Ge₂₀Se₅₃", "family": "selector and phase-change alloys", "design": {"base": "Se", "second": "Ge", "second_percent": 20, "third": "Sb", "third_percent": 27, "fourth": null, "fourth_percent": 0}, "nominal_atomic_percent": {"Ge": 20.0, "Sb": 27.0, "Se": 53.0}, "method": "A learned potential (a NEP) cooled 6 melts of about 100 atoms (starting temperature 1200 K) at 0.7 K/ps, under 0.3 GPa, and another, PET-MAD, annealed them. r²SCAN+rVV10 then relaxed each glass's atoms and volume at 0 K. The melts were cooled under a load, which was chosen to bring six trial glasses near their measured densities. So fast a quench leaves more disorder than a real glass has, and the composition may really crystallise or unmix. VASP then calculated the cells in r²SCAN+rVV10 at one k-point, without spin. A cell counts as relaxed if no force is over 0.15 eV/Å. A learned potential proposes how the ions follow a strain or a field, and directions in which it slides are pinned. That can leave one cell's modulus a fifth too high. The moduli are Voigt's averages, an upper bound. Neighbours are counted within 0.4 Å of the sum of their covalent radii but not across four-membered rings, and their means are over the atoms. The mean bond length averages each kind of bond's median. The formation energy is from the elements' crystals and molecules, whose runs had their own cutoff and k-meshes, with no correction. The electrons' responses are plain r²SCAN's. The spectrum is of independent electrons on a finer mesh, with the empty bands raised by HSE06's shift. Tauc's line is fitted where α is 100,000 to 400,000 per cm. The index is at 1550 nm, from that spectrum alone. The index leaves out the defects' absorption, below the Tauc gap or under 0.25 eV in r²SCAN. A nearly gapless cell's index can be a fifth from the others'.", "check_against_measurements": {"summary": "Against measurements on chalcogenide films and glasses, this method's mean error, and its root-mean-square error in a change, were: density 3% low and 4% (32 cases, and 1 with no value); Young's modulus 14% low and 20% (32 cases); index 7% high and 11% (18 cases); dielectric constant κ 4% high and 24% (8 cases, and 2 with no value); Tauc gap 22% low and 29% (27 cases). Over amorphous materials of all sorts, they were 1% high and 2% for 50 bond lengths, and 1% high and 13% for 53 coordination numbers. Between like materials the Tauc gap did no better than predicting no change. There were too few cases to judge dielectric constant κ. No formation energy or thermal conductivity was compared.", "properties": {"density": {"bar": "met", "least_change_taken_as_resolved": "10%"}, "Young's modulus": {"bar": "missed, with an error in a change of 20%, against a bar of 13% and 44% for predicting no change", "least_change_taken_as_resolved": "22%"}, "refractive index": {"bar": "missed, with an error in a change of 11%, against a bar of 3.5% and 22% for predicting no change", "least_change_taken_as_resolved": "13%"}, "mean bond length": {"bar": "missed, with an error in a change of 2.7% among films, against a bar of 2% and 22% for predicting no change", "least_change_taken_as_resolved": "4%"}, "mean coordination number": {"bar": "missed, with an error in a change of 13% (15% among films), against a bar of 10% and 69% for predicting no change", "least_change_taken_as_resolved": "17%"}}, "failed": {"Tauc gap, between like materials": "an error in a change of 29%, against a bar of 9% and 24% for predicting no change"}}, "remarks": ["Tauc's line is fitted to the cells' mean r²SCAN spectrum of independent electrons, raised by that much, where α is 100,000 to 400,000 cm⁻¹."], "density_g_per_cm3": {"mean": 4.982, "standard_error": 0.031, "cells": 6}, "youngs_modulus_gpa": {"mean": 20.626, "standard_error": 1.209, "cells": 6}, "refractive_index": {"mean": 3.334, "standard_error": 0.028, "cells": 4}, "static_dielectric_constant": {"mean": 23.076, "standard_error": 1.719, "cells": 4}, "tauc_gap_ev": {"mean": 1.177, "standard_error": 0.077, "cells": 4}, "mean_coordination": {"mean": 2.743, "standard_error": 0.006, "cells": 6}, "mean_bond_length_angstrom": {"mean": 2.563, "standard_error": 0.002, "cells": 6}, "formation_energy_ev_per_atom": {"mean": -0.142, "standard_error": 0.004, "cells": 6}, "reuss_lower_bound_on_youngs_modulus_gpa": 18.106, "neighbours": {"Ge": {"Ge": {"number": 0.317, "median_distance_angstrom": 2.492}, "Sb": {"number": 0.367, "median_distance_angstrom": 2.715}, "Se": {"number": 3.008, "median_distance_angstrom": 2.41}}, "Sb": {"Ge": {"number": 0.272, "median_distance_angstrom": 2.715}, "Sb": {"number": 0.84, "median_distance_angstrom": 2.921}, "Se": {"number": 2.043, "median_distance_angstrom": 2.64}}, "Se": {"Ge": {"number": 1.135, "median_distance_angstrom": 2.41}, "Sb": {"number": 1.041, "median_distance_angstrom": 2.64}}}, "spectrum": {"note": "Near and below the gap it includes the defect states that so fast a quench leaves.", "photon_energy_ev": [0.2, 0.7, 1.2, 1.7, 2.2, 2.7, 3.2, 3.7, 4.2], "epsilon_2": [0.0, 0.362, 1.594, 3.286, 6.946, 10.293, 11.942, 12.424, 11.996]}, "notes_on_the_results": {"remarks": ["HSE06's highest filled and lowest empty levels at Γ, which may be a defect's, lie 1.51, 0.92, 0.70, 0.94 eV apart in the cells. It puts the six levels on each side of the gap 0.38 eV further apart, on average, than r²SCAN does.", "The cells' own indices are 3.290, 3.283, 3.361, 3.398, and those cells' mean density is 4.999 g/cm³."]}, "run_times": ["melt and quench on a learned NEP in LAMMPS, and an anneal on PET-MAD-S 1.6, 6 runs (98 to 102 atoms): 705 to 969 s each on 4 vCPUs (AMD EPYC, Intel Xeon).", "r²SCAN+rVV10 relaxation in VASP, 6 runs (98 to 102 atoms): 331 to 1,851 s each on 16 vCPUs (AMD EPYC, Intel Xeon).", "r²SCAN response to a field in VASP, 4 runs (98 to 102 atoms): 1,333 to 5,414 s each on 16 vCPUs (AMD EPYC, Intel Xeon).", "r²SCAN+rVV10 force constants in VASP, 4 runs (98 to 102 atoms): 655 to 1,241 s each on 16 vCPUs (AMD EPYC).", "r²SCAN+rVV10 elastic constants in VASP, 6 runs (98 to 102 atoms): 895 to 1,350 s each on 16 vCPUs (AMD EPYC, Intel Xeon).", "HSE06 levels in VASP, 4 runs (98 to 102 atoms): 165 to 377 s each on 16 vCPUs (AMD EPYC, Intel Xeon).", "r²SCAN optical spectrum in VASP, 4 runs (98 to 102 atoms): 384 to 671 s each on 16 vCPUs (AMD EPYC, Intel Xeon)."]}